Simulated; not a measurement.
{"formula": "Ga4SiO8", "space_group": "C2/m", "property": "electronic permittivity and Born charges", "method": {"name": "HSE06 perturbation theory, with the ions held, on the structure from r²SCAN", "program": "dft", "known_error": "In our tests of HSE06 on 19 crystals without moments, the electronic permittivity was typically 2% from the measured one, and at worst 35% too low."}, "notes": ["The indices and the reflectance, at normal incidence, hold well below the gap and above the vibrations, and the polarisability is by Clausius and Mossotti's relation. A single permittivity is a mean over directions, and the single index and the reflectance follow from the mean electronic permittivity. The principal indices are listed lowest first, and the birefringence is their spread.", "Tensors have x along a and y in the plane of a and b, and a Born tensor is that of the atom at its site's listed position, with a row for each direction of the field. An element's sites are numbered in the structure's order.", "The structure's stability wasn't tested in HSE06.", "The remaining notes are on the crystal's structure and ground state.", "The gap in r²SCAN is typically 20 to 30% too narrow, by our tests."], "structure": {"cell": {"a": 12.291, "b": 2.942, "c": 9.311, "beta": 126.2}, "sites": [["Ga", "4i", 0.2435, 0, 0.6434], ["Ga", "4i", 0.461, 0, 0.2774], ["Si", "2a", 0, 0, 0], ["O", "4i", 0.1156, 0, 0.7031], ["O", "4i", 0.1523, 0, 0.2066], ["O", "4i", 0.3544, 0, 0.5367], ["O", "4i", 0.4447, 0, 0.0681]], "relaxed_in": "r²SCAN", "starting_structure": "a calculated one from the Alexandria database"}, "values": {"electronic_permittivity": 3.34, "refractive_index": 1.83, "principal_refractive_indices": [1.789, 1.835, 1.857], "birefringence": 0.068, "reflectance_below_the_gap": 0.086, "electronic_polarisability_Å3_per_formula_unit": 14.2, "electronic_permittivity_tensor": [[3.3, 0, -0.08], [0, 3.45, 0], [-0.08, 0, 3.26]], "born_charges_e": [{"site": "Ga1", "mean": 3.28, "tensor": [[3.41, 0, -0.13], [0, 3.39, 0], [-0.02, 0, 3.03]]}, {"site": "Ga2", "mean": 2.81, "tensor": [[2.89, 0, -0.16], [0, 2.86, 0], [-0.08, 0, 2.69]]}, {"site": "Si", "mean": 3.98, "tensor": [[3.03, 0, 0.42], [0, 4.44, 0], [-0.25, 0, 4.47]]}, {"site": "O1", "mean": -1.95, "tensor": [[-2.47, 0, 0.32], [0, -2.18, 0], [0.24, 0, -1.2]]}, {"site": "O2", "mean": -2.04, "tensor": [[-1.53, 0, -0.5], [0, -2.09, 0], [-0.49, 0, -2.51]]}, {"site": "O3", "mean": -2.09, "tensor": [[-2.09, 0, -0.14], [0, -1.99, 0], [-0.22, 0, -2.18]]}, {"site": "O4", "mean": -2.0, "tensor": [[-1.72, 0, 0.4], [0, -2.21, 0], [0.69, 0, -2.06]]}]}, "ground_state": {"method": "r²SCAN", "program": "dft", "energy_above_hull_meV_per_atom": 65, "magnetic_order": "none"}, "run_times": {"this_property": ["HSE06 single point (13 atoms, 20 k-points): 10 s on 16 vCPUs (AMD EPYC).", "HSE06 DFPT permittivity and Born charges with their ground state, 2 runs (13 atoms): 4.0 min (20 k-points) and 7.8 min (81 k-points) on 16 vCPUs (AMD EPYC).", "Together these used 3.2 vCPU-hours."]}}